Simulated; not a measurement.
{"formula": "Sc3AlO6", "space_group": "R-3", "property": "Bader charges", "method": {"name": "r²SCAN, with Bader's analysis of the density", "program": "our DFT code", "known_error": "In our tests on over 100 crystals, our DFT code's and VASP's mean charges of an element differed by 0.01 e in the median, and by about 0.3 e at most, in perchlorates, where our DFT code's match a calculation with all the electrons."}, "notes": ["A Bader charge is not an oxidation state: in a salt it's usually smaller, and in an alloy it also counts how the atoms share the space.", "Our own script averages the atoms' charges, and gives any maximum of the density on a bond between two like atoms of a non-metal or metalloid to those atoms.", "The remaining notes are on the crystal's structure and ground state.", "The gap in r²SCAN is typically 20 to 30% too narrow, by our tests."], "values": {"mean_charges_e": {"Sc": 2.09, "Al": 2.59, "O": -1.48}, "mean_basin_volumes_Å3": {"Sc": 8.5, "Al": 3.2, "O": 13.5}}, "structure": {"cell": {"a": 8.681, "c": 10.099}, "sites": [["Sc", "18f", 0.0422, 0.268, 0.205], ["Al", "3a", 0, 0, 0], ["Al", "3b", 0, 0, 0.5], ["O", "18f", 0.0269, 0.1845, 0.8843], ["O", "18f", 0.0263, 0.202, 0.4011]], "relaxed_in": "r²SCAN", "starting_structure": "a calculated one from the Alexandria database"}, "ground_state": {"method": "r²SCAN", "program": "our DFT code", "energy_above_hull_meV_per_atom": 0, "magnetic_order": "none"}, "run_times": {"this_property": ["Our DFT code, r²SCAN single point with Bader charges (20 atoms, 196 k-points): 5 s on 16 vCPUs (AMD EPYC)."]}}